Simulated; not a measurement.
{"film": "amorphous In–Ga–Zn oxide (In:Ga:Zn = 1:1:2)", "defect": "one added H", "method": "Plane-wave PAW DFT in VASP 6.6.1, with the potentials In_d, Ga_d_GW, Zn, O and H, at 450 eV, in a periodic amorphous cell of about 72 metal atoms, made self-consistent at the one k-point (¼, ¼, ¼). Each run begins with a rough one in PBEsol, which in a charged cell gives a BRMIX warning, as it starts from neutral atoms. Every run is a single point at a structure that r²SCAN relaxed in our DFT code, in a cell that a learned potential had quenched. A defect's structure is a minimum from a search about one site. It needn't be the lowest there, nor its charge the stable one. The cell has one defect for about 100 O, and a uniform background cancels any charge. Its O are matched to the perfect film's by the least movement, which also names any vacant site, and a distance from the defect is from the nearest of that site and its H. r²SCAN and LAK are meta-GGAs, and HSE06 is a screened hybrid. A quadrupole coupling, as NMR sees it, is C_Q = eQV_zz/h, where V_zz is the largest principal value in size of the electric field gradient at the nucleus, with the atoms at rest and no spin. η is that tensor's asymmetry, from 0 to 1, and near 1 the sign of C_Q means little. Q is 2.85783 for ²H, −25.58 for ¹⁷O, 772 for ¹¹⁵In, 107 for ⁷¹Ga and 122 for ⁶⁷Zn, in mb (Pyykkö, Mol. Phys. 116, 1328, 2018), the last good to 8%. The cores are frozen, so their polarisation is left out. The atoms described are any H, any hydroxyl's O, the nearest metal to any H on metal and, where electrons are trapped, the nearby metal or pair of metals whose spheres gain most s electrons in r²SCAN. Beside an H, those must also match the metals that hold the electrons in our DFT code. If that leaves no O or no metal, the most changed one is added, which is that within 4 Å whose 1s level the defect moves most, up or down. In, Ga and Zn count as bonded to O within 2.65, 2.35 and 2.5 Å, and to H within 2.45, 2.2 and 2.25, and H to O within 1.3.", "film's_making": "The film is modelled by 8 cubic, periodic and stoichiometric cells of 162 atoms, with no surface and no hydrogen of their own. A learned potential cooled each from a melt, at 30 K/ps from 1,900 to 700 K, at no pressure. Most compositions were cooled more slowly, but those like this one then tend to crystallise. r²SCAN relaxed the cells to zero pressure, though a cube keeps a shear stress of about 1 GPa, and aged them: it put a vacancy (neutral, and +2) or a proton at each O, or a hydride beside each metal atom, relaxed, undid that and relaxed again, and kept any form that was over 0.04 eV lower with no O–O or metal–metal bond. A wider search can still find lower ones. A sputtered or ALD film isn't made so, and its structure may differ.", "known_errors": "Against PySCF's r²SCAN with all electrons in 11 small molecules, the gradients at In, Ga and Zn were on average 10 to 12% too small with the usual potentials, and 2 to 4% with semicore ones, which free the next s and p shells. With either they were about 4% too small at O, and 3% too large at H. In four cells of amorphous InGaZnO₄, semicore potentials raised In's by 10%, Ga's by 9% and Zn's by 4%. No value here is corrected for that. In five defects' cells with the usual potentials, a cutoff of 600 eV or four k-points moved an element's in r²SCAN by under 1% on average. No larger cell was tried, and no second code has repeated a film.", "lab_check": "Against seven measured couplings of Zn, Ga and O in crystalline oxides and hydroxides, r²SCAN's median miss was 20%, which misses our bar of 15%, LAK's 20% and HSE06's 18%. r²SCAN's were 20 to 26% too small at three Ga, 43% at the one Zn, and up to 17% too large at three O. With semicore potentials, which we tried afterwards, its median miss was 18%. We found none at In or H, or in a film.", "series": "Quadrupole couplings: added H atoms in amorphous In–Ga–Zn oxide (In:Ga:Zn = 1:1:2)", "cell": {"name": "cell 1, site 132", "atoms_with_no_defect": "In18 Ga18 Zn36 O90", "side_Å": 12.81, "film's_density_g/cm³": 5.67}, "charge": "−1", "hydrogen_is": "H on metal", "atoms_within_4_Å_of_the_defect_or_described_below,_by_their_numbers_in_this_cell,_xyz_in_Å": "H 162: 0.00 0.00 0.00; Ga 18: -1.09 0.12 -1.14; Zn 44: 1.44 1.39 0.60; O 110: 0.91 2.26 -1.10; O 113: -2.27 1.52 -0.82; O 132: -2.22 -1.35 -1.25; O 148: -2.33 -0.12 1.71; O 127: 0.64 -2.03 -1.97; Zn 62: -0.81 0.45 2.82; O 142: -0.56 0.37 -2.91; O 122: 2.69 0.10 1.28; O 158: 0.65 1.67 2.48; O 118: 0.08 -1.30 2.90; In 14: -2.25 -2.09 1.03; O 152: -0.83 -3.17 -0.03; Zn 57: -0.94 3.01 -0.99; Ga 22: -1.16 -2.78 -1.89; Zn 38: 0.95 1.77 -2.99; In 3: -3.75 1.01 0.56; Zn 63: 0.34 -1.23 -3.74", "about_this_form": ["This form came from a search for H on metal, which usually isn't the lowest at this charge: in r²SCAN a hydroxyl beside a metal–metal bond is often lower.", "The film doesn't go back once this defect is undone, so its changes include a lasting rearrangement."], "nuclei": [{"nucleus": "²H of atom 162", "is": "an H on metal", "neighbours_(and_how_many_O_each_metal_has)": "Ga at 1.58 Å (3 O), Zn at 2.09 Å (4 O); nearest O at 2.68 and 2.85 Å", "C_Q_MHz": {"r²SCAN": 0.072, "LAK": 0.075, "HSE06": 0.074}, "η": {"r²SCAN": 0.13, "LAK": 0.14, "HSE06": 0.14}}, {"nucleus": "¹⁷O of atom 148", "is": "the most changed O within 4 Å", "neighbours_(and_how_many_O_each_metal_has)": "Zn at 1.96 Å (4 O), Zn at 2.07 Å (4 O), In at 2.08 Å (5 O), In at 2.15 Å (5 O)", "from_the_defect_Å": 2.89, "in_the_perfect_film": "Zn at 1.95 Å (4 O), Zn at 2.04 Å (4 O), In at 2.05 Å (5 O), In at 2.14 Å (6 O)", "moved_from_there_Å": 0.31, "in_the_perfect_film_in_r²SCAN": {"C_Q_MHz": -1.9, "η": 0.84}, "C_Q_MHz": {"r²SCAN": 2.66, "LAK": 2.49, "HSE06": 2.77}, "η": {"r²SCAN": 0.23, "LAK": 0.26, "HSE06": 0.24}}, {"nucleus": "⁷¹Ga of atom 18", "is": "the nearest metal to an H on metal", "neighbours": "O at 1.85, 1.86 and 1.86 Å; H at 1.58 Å; nearest metal Zn at 2.89 Å", "from_the_defect_Å": 1.58, "in_the_perfect_film": "O at 1.79, 1.81, 1.86 and 1.87 Å; nearest metal In at 2.81 Å", "moved_from_there_Å": 1.56, "in_the_perfect_film_in_r²SCAN": {"C_Q_MHz": 15.8, "η": 0.55}, "C_Q_MHz": {"r²SCAN": -16.0, "LAK": -16.0, "HSE06": -16.2}, "η": {"r²SCAN": 0.34, "LAK": 0.32, "HSE06": 0.34}}], "other_atoms_within_4_Å": {"columns": "the atom (and its neighbours), its distance from the defect in Å, C_Q in MHz in the perfect film in r²SCAN, the same here in r²SCAN, LAK and HSE06, and η here in r²SCAN", "rows": ["Zn 44 (4 O and 1 H, was 4 O) 2.09 23.5 -23.2 -23.7 -24.2 0.71", "O 110 (InZn3) 2.68 1.59 3.72 3.57 3.73 0.57", "O 113 (InGaZn) 2.85 5.40 4.41 4.07 4.64 0.82", "O 132 (InGa2Zn, was Ga2Zn) 2.88 4.39 3.26 3.07 3.35 0.57", "O 127 (Ga2Zn) 2.90 4.76 4.51 4.28 4.59 0.82", "Zn 62 (4 O) 2.97 -17.9 -16.6 -16.9 -17.4 0.82", "O 142 (InGaZn2) 2.98 -2.87 2.41 2.27 2.53 0.41", "O 122 (InGaZn2, was InGaZn) 2.98 4.48 -3.67 -3.40 -3.82 0.30", "O 158 (Zn4) 3.06 0.62 1.14 1.13 1.16 0.92", "O 118 (In2Zn, was In3Zn) 3.18 3.32 3.86 3.49 4.09 0.47", "In 14 (5 O) 3.24 -330 -214 -210 -224 0.70", "O 152 (InGa2) 3.28 5.83 5.15 4.83 5.34 0.15", "Zn 57 (4 O) 3.30 9.5 13.0 13.2 13.1 0.79", "Ga 22 (5 O) 3.56 -11.8 17.3 17.5 18.0 0.21", "Zn 38 (4 O, was 3 O) 3.60 51.7 22.4 23.0 23.1 0.95", "In 3 (5 O, was 6 O) 3.92 173 310 306 328 0.16", "Zn 63 (4 O) 3.95 20.3 -23.5 -23.9 -24.5 0.80"]}, "run_times": ["r²SCAN ground state, with core levels and field gradients, in VASP, 2 runs (162 to 163 atoms): 551 to 581 s each on 16 vCPUs (AMD EPYC, Intel Xeon).", "LAK ground state, with core levels and field gradients, in VASP (163 atoms): 1,097 s on 16 vCPUs (AMD EPYC).", "HSE06 ground state, with core levels and field gradients, in VASP (163 atoms): 2,642 s on 16 vCPUs (AMD EPYC)."]}